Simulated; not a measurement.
{"formula": "BiInTa2O8", "space_group": "P-1", "property": "band gap", "method": {"name": "HSE06, without phonons or spin–orbit coupling, but for the values that name the coupling", "program": "dft", "known_error": "In our tests on 35 oxides of early transition metals to which it gave over 4 eV, HSE06's gap was always wider than the measured one, mostly an edge of absorption, by 1.0 eV on average."}, "notes": ["The change that spin–orbit coupling makes to the gap is from HSE06 made self-consistent with it.", "Coordinates of k are in the reciprocal axes of the conventional cell."], "caution": "The crystal's structure or ground state is in some doubt; see the notes after the results.", "structure": {"cell": {"a": 5.368, "b": 7.643, "c": 7.599, "alpha": 79.32, "beta": 91.86, "gamma": 88.59}, "sites": [["Bi", "2i", 0.2523, 0.3693, 0.3799], ["In", "2i", 0.2814, 0.8666, 0.3183], ["Ta", "2i", 0.2212, 0.3196, 0.8458], ["Ta", "2i", 0.2481, 0.8255, 0.8209], ["O", "2i", 0.0687, 0.1037, 0.301], ["O", "2i", 0.0089, 0.3153, 0.6123], ["O", "2i", 0.0886, 0.8008, 0.0625], ["O", "2i", 0.1354, 0.5643, 0.8286], ["O", "2i", 0.3682, 0.0595, 0.8218], ["O", "2i", 0.4306, 0.2917, 0.057], ["O", "2i", 0.5241, 0.6254, 0.3348], ["O", "2i", 0.4109, 0.8213, 0.5941]], "relaxed_in": "r²SCAN", "starting_structure": "a calculated one from the Materials Project"}, "values": {"band_gap_eV": 4.47, "gap_type": "direct", "valence_top_at": "zone-boundary point k = (0, 0.5, 0.5)", "conduction_bottom_at": "zone-boundary point k = (0, 0.5, 0.5)", "least_direct_gap_eV": 4.47, "band_gap_with_spin_orbit_eV": 4.3, "gap_type_with_spin_orbit": "indirect, but nearly direct", "least_direct_gap_with_spin_orbit_eV": 4.32}, "ground_state": {"method": "r²SCAN", "program": "dft", "energy_above_hull_meV_per_atom": 29, "band_gap_eV": 3.61, "band_gap_with_spin_orbit_eV": 3.48, "magnetic_order": "none"}, "notes_on_the_results": {"notes": ["The valence bands are as high at a point near k = (0.17, 0.17, −0.33), to within 0.01 eV.", "The remaining notes are on the crystal's structure and ground state.", "The crystal's relaxation moved far from the starting structure."]}, "run_times": {"this_property": ["HSE06 single point with band energies, 2 runs (24 atoms): 17 s (12 k-points, bands at 4 k-points) and 46 s (18 k-points, bands at 12 k-points) on 16 vCPUs.", "HSE06+SOC single point with band energies (24 atoms, 12 k-points, bands at 4 k-points): 2.2 min on 32 vCPUs (AMD EPYC).", "Together these used 87 vCPU-minutes."]}}